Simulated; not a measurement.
{"formula": "CsRhNpS3", "space_group": "P2_1/m", "property": "altermagnetism and spin splitting", "method": {"name": "r²SCAN+rVV10", "program": "dft", "known_error": "Its classing of a given order agreed with a second analysis for all 137 antiferromagnets in our tests, so it is as sure as the calculated order and structure."}, "notes": ["The values leave out spin–orbit coupling.", "The remaining notes are on the crystal's structure and ground state.", "A partly filled 5f shell has several states in r²SCAN, and a calculation can end in one that is up to 0.1 eV per atom above the lowest, with another gap and another ranking of the magnetic orders.", "The moments on neptunium are the spins alone, without the orbital moment, which opposes the spin and is usually as large or larger. The real moments on neptunium, and their order, may be quite different, or they may vanish.", "r²SCAN puts the filled 5f levels of neptunium too high and the empty ones too low, which can close a gap.", "r²SCAN+rVV10 can give a metal moments that are too large, or that the real one lacks, and can choose the wrong order."], "structure": {"cell": {"a": 9.244, "b": 4.026, "c": 9.523, "beta": 110.57}, "sites": [["Cs", "2e", 0.2078, 0.25, 0.248], ["Rh", "2e", 0.0801, 0.25, 0.5918], ["Np", "2e", 0.6788, 0.25, 0.1525], ["S", "2e", 0.1318, 0.25, 0.8587], ["S", "2e", 0.5295, 0.25, 0.8479], ["S", "2e", 0.8152, 0.25, 0.4519]], "relaxed_in": "r²SCAN+rVV10", "starting_structure": "a calculated one from the Alexandria database"}, "values": {"is_altermagnet": false, "largest_spin_moment_within_a_sphere_μB": 3.16}, "ground_state": {"method": "r²SCAN+rVV10", "program": "dft", "energy_above_hull_meV_per_atom": 75, "magnetic_order": "antiferromagnetic"}, "notes_on_the_results": {"notes": ["In the calculated order, spins are parallel out to 7.01 Å, and opposed in all of the Np–Np pairs at 7.45 Å and in all at 7.74 Å. The real crystal's pattern can be another.", "It isn't an altermagnet, since a translation takes one spin's atoms to the other's, which makes the two spins' bands the same at every k-point. None of the orders that were searched is one."]}}